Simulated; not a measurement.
{"formula": "La12YSn3", "space_group": "P4/mmm", "property": "surface energy and work function", "of": {"face": "(1 0 0)", "terminations": ["La4YSn3, with 8 La at 2.54 Å beneath it as cut", "8 La, with La4YSn3 at 2.54 Å beneath it as cut"]}, "method": {"name": "r²SCAN on a slab", "program": "dft", "known_error": "In our r²SCAN tests on four faces of Fe and Ni, work functions were 0.25 to 1.0 eV too low, and Fe's mean surface energy matched measurement; other magnets' are untested."}, "notes": ["The slab was started in the crystal's magnetic order, and no other was tried at the face.", "The surface stress is rough: in our test on one face of a metal, it went from 0.8 to 1.9 N/m with the mesh and the thickness.", "The moments are sizes, for each element's outermost atoms, however deep those lie. Each is within a sphere whose radius is about 0.4 of its atom's shortest bond, so a change in that bond at the face changes the value by that alone.", "The slab's two sides differ, so its energy and stress are their means, and any pair of numbers is in the order of the terminations.", "The slab is bare and stoichiometric. A learned potential (PET-OMat) chose its cut and starting positions, from which r²SCAN relaxed it, with its middle held. A reconstruction may have been missed, and no other thickness was tried.", "The values leave out spin–orbit coupling.", "The remaining notes are on the crystal's structure and ground state.", "r²SCAN can give a metal moments that are too large, or that the real one lacks, and can choose the wrong order."], "values": {"mean_surface_energy_J_per_m2": 0.76, "work_function_eV": [2.72, 3.0], "mean_tensile_surface_stress_averaged_over_directions_N_per_m": 1.1, "outer_atoms_move_out_from_slab_middle_A": [{"La": 0.31, "Y": 0.14, "Sn": -0.17}, {"La": {"least": -0.29, "greatest": 0.13}}], "moment_within_spheres_of_topmost_atoms_μB": [{"La": 0.08}, {"La": {"least": 0.05, "greatest": 0.5}}], "their_moment_within_spheres_in_the_crystal_μB": [{"La": 0.1}, {"La": {"least": 0, "greatest": 0.32}}]}, "structure": {"cell": {"a": 5.088, "c": 20.6}, "sites": [["La", "1a", 0, 0, 0], ["La", "1b", 0, 0, 0.5], ["La", "2g", 0, 0, 0.2555], ["La", "4i", 0, 0.5, 0.1324], ["La", "4i", 0, 0.5, 0.3784], ["Y", "1c", 0.5, 0.5, 0], ["Sn", "1d", 0.5, 0.5, 0.5], ["Sn", "2h", 0.5, 0.5, 0.2561]], "relaxed_in": "r²SCAN", "starting_structure": "a calculated one from the Alexandria database", "slab": {"atoms": 96, "thickness_A": 15.3, "surface_cell": {"a": 5.09, "b": 41.2, "gamma": 90.0}}}, "ground_state": {"method": "r²SCAN", "program": "dft", "energy_above_hull_meV_per_atom": 29, "magnetic_order": "antiferromagnetic"}, "notes_on_the_results": {"notes": ["The cut breaks 15.3 La–La (3.57 to 3.73 Å), 11.4 La–Sn (3.57 to 3.60 Å) and 3.8 La–Y (3.60 to 3.73 Å) bonds per nm², for the two new faces together."]}, "run_times": {"this_property": ["The learned potential PET-OMat, first guess at the structure, which DFT may not use (32 atoms): 8 s on 4 vCPUs (AMD EPYC).", "The learned potential PET-OMat, screening and relaxations of candidate slabs, 3 runs (at most 96 atoms): from 43 s (1 face) to 3.2 min (10 faces) on 16 vCPUs, summing to 5.1 min.", "r²SCAN relaxation in a fixed cell, 2 runs (32 atoms, 64 k-points, spin-polarised, cell with vacuum, 4 steps): 7.8 to 9.7 min each on 16 vCPUs (Intel Xeon).", "r²SCAN relaxation in a fixed cell (96 atoms, 8 k-points, spin-polarised, cell with vacuum, 8 steps): 38 min on 32 vCPUs (Intel Xeon).", "r²SCAN single point, 4 runs (32 atoms, spin-polarised): from 5.9 min (242 k-points) to 20 min (121 k-points, cell with vacuum) on 16 vCPUs (Intel Xeon), summing to 47 min.", "r²SCAN single point (96 atoms, 22 k-points, spin-polarised, cell with vacuum): 20 min on 32 vCPUs (Intel Xeon).", "r²SCAN relaxation in a fixed cell, with its SCF unconverged, 2 runs (96 atoms, 8 k-points, spin-polarised, cell with vacuum): 3.6 to 6.9 h each on 32 vCPUs (Intel Xeon).", "r²SCAN relaxation in a fixed cell, out of memory (96 atoms, 8 k-points, spin-polarised, cell with vacuum): 5 s on 32 vCPUs (Intel Xeon).", "r²SCAN relaxation in a fixed cell, unfinished (96 atoms, 8 k-points, spin-polarised, cell with vacuum): 5.0 h on 32 vCPUs (Intel Xeon).", "Together these used 548 vCPU-hours.", "These runs were for 5 cuts of its faces together."]}}